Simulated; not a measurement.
{"formula": "CePtIn", "space_group": "P-62m", "property": "plasma frequency and Fermi velocity", "method": {"name": "r²SCAN", "program": "The DFT code and BoltzTraP2 26.3.1", "known_error": "In our tests on 28 metals, its plasma frequencies missed the measured ones by 13% in the median and were mostly too high, most of all in the magnets Fe and FeSn, at 1.7 and 2.6 times the measured."}, "notes": ["BoltzTraP2 interpolated the bands from 228 irreducible k-points. The sums over the Fermi surface are at 300 K, without spin–orbit coupling. The plasma frequency is Drude's, unscreened. All electrons are taken to have one mean free path λ, which isn't calculated. Correlations that make electrons heavier are left out.", "These are the figures of the magnetic order that is given, and can change much with that order.", "Where Ce's 4f states lie at the Fermi level, their correlation can make the real velocity and plasma frequency far lower.", "The remaining notes are on the crystal's structure and ground state.", "r²SCAN leaves the 4f electron of trivalent Ce at the Fermi level, which can make an insulator a metal. A partly filled 4f shell has several states in r²SCAN, and a calculation can end in one that is up to 0.1 eV per atom above the lowest.", "r²SCAN can give a metal moments that are too large, or that the real one lacks, and can choose the wrong order."], "caution": "The crystal's structure or ground state is in some doubt; see the notes after the results.", "structure": {"cell": {"a": 7.715, "c": 4.045}, "sites": [["Ce", "3f", 0.4131, 0, 0], ["Pt", "1a", 0, 0, 0], ["Pt", "2d", "1/3", "2/3", 0.5], ["In", "3g", 0.7497, 0, 0.5]], "relaxed_in": "r²SCAN", "starting_structure": "a calculated one from the Materials Project"}, "values": {"plasma_frequency_eV": 2.65, "rms_fermi_velocity_1e5_m_per_s": 2.13, "resistivity_times_mean_free_path_1e-16_ohm_m2": 20.3, "lowest_plasma_frequency_eV": 2.33, "highest_plasma_frequency_eV": 3.21, "resistivity_times_mean_free_path_along_best_axis_1e-16_ohm_m2": 12.7, "resistivity_times_mean_free_path_along_worst_axis_1e-16_ohm_m2": 29.0, "spin_polarisation_of_current_percent": -46}, "ground_state": {"method": "r²SCAN", "program": "dft", "energy_above_hull_meV_per_atom": 0, "magnetic_order": "ferromagnetic", "kind_of_order_is_decided_in_this_method": false}, "notes_on_the_results": {"notes": ["The plasma frequency is 2.33 eV in the ab plane and 3.21 along c, with a root mean square of 2.65.", "The resistivity times λ is 29.0 × 10⁻¹⁶ Ω m² in the ab plane and 12.7 along c, with a harmonic mean of 20.3.", "The mean plasma frequency is 1.38 eV for the majority spin and 2.26 eV for the minority spin, which add in squares. In these sums the two spins have 1.00 and 0.38 states per eV and atom, with root-mean-square velocities of 1.30 and 3.47 × 10⁵ m/s. With one relaxation time, the current's spin polarisation is 46%, in favour of the minority spin.", "The remaining notes are on the crystal's structure and ground state.", "Learned potentials relaxed some other structures of this formula and put them higher, and DFT didn't calculate them, so one may still be lower.", "The magnetic order is undecided, since the lowest states are too close to rank with confidence."]}, "run_times": {"this_property": ["r²SCAN single point with band energies, 5 runs (9 atoms, 588 k-points, spin-polarised): from 95 s (bands at 49 k-points) to 2.5 min (bands at 320 k-points) on 16 vCPUs (AMD EPYC), summing to 10 min.", "BoltzTraP2, band interpolation and Boltzmann transport, 3 runs (9 atoms, 15 bands): from 7 s (49 irreducible k-points) to 8 s (228 irreducible k-points) on 4 vCPUs (AMD EPYC), summing to 23 s.", "Together these used 2.8 vCPU-hours."]}}